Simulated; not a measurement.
{"material": "amorphous SiO₂/largely crystalline HfO₂ with an oxide layer of 75% Pr and 25% P", "family": "dipole layers between amorphous silica and largely crystalline hafnia", "design": {"dopant": "Pr", "codopant": "P", "share": 25}, "added_cations_1e14_per_cm2": {"P": 1.81, "Pr": 5.44}, "method": "Learned potentials made this structure. NEP89 quenched the two films, and PET-MAD relaxed them, and then, with every mass set to 25 u, melted the middle of the stack at 5000 K, held it at 3200 K for 4.5 ps, cooled it to 1400 K in 9 ps and then to 100 K, and relaxed it. r²SCAN in our DFT code at 500 eV (PAW, Γ point, dipole correction) then relaxed it for up to 12 steps, towards 0.12 eV/Å. Atoms tagged 0 stayed where the potentials put them, and those tagged 2 moved as one body. The undoped stacks' and crystalline oxides' values were calculated beforehand in our DFT code, with the same PAW files. A threshold shift is the vacuum step of a blank, which is the same stack with a layer of HfO₂, less this stack's. The learned potential is poor for open 4f shells, so it melted La in place of Pr, and only the DFT relaxation tells the two apart. There Pr is trivalent, with its 4f electrons held in the core, so their levels are left out of the gap. In trials with P alone, no chain of bonds joined the silica to the hafnia in 3 of 16 cells. The shift of such a cell is that of two separate faces with the oxide between them, and not of a bonded gate stack.", "check_against_measurements": "This method missed its check: for six elements, differences between mean shifts were 0.32 V off, where 0.25 was allowed and predicting no change gives 0.44. That supports a large change's direction, and not its size. The other quantities are unchecked. No measured shift was compared for P. No measured shift was compared for Pr.", "limits": "There is no silicon channel, gate metal or fixed charge, and the layer was put at the interface by hand. The potentials have no explicit long-range electrostatics. PET-MAD's energies favour large dipoles more than r²SCAN's do, so it probably exaggerates differences between layers. The slab's free faces can set its gap. The melt's height is fixed by an assumed volume for each oxide, which the added thickness mostly repeats.", "note": "This is one small glass. Its step scatters from glass to glass by 0.6 to 1.2 V, depending on the layer, so only the mean of many is a prediction. A state's shares are as our DFT code divides it among the atoms, and another division would give other shares.", "caution": "Some of these results are doubtful; see the notes after them.", "zero_of_the_shifts": "The blank only adds HfO₂ to HfO₂, which should shift nothing, yet its vacuum step lies 0.26 ± 0.05 V from that of the stack with no layer, for an unknown cause. So the zero of these shifts is unsure by about that much, and those from the blank were mostly more negative than the measured ones.", "threshold_shift_of_all_cells_V": {"mean": -0.484, "standard_error": 0.085, "cells": 127, "mean_from_the_stack_with_no_layer": -0.223}, "r2SCAN": {"vacuum_step_hafnia_less_silica_eV": -0.399, "slab_gap_eV": 3.837, "highest_filled_state_shares": {"O": 0.95, "Si": 0.0, "Hf": 0.04, "Pr": 0.02, "P": 0.0}, "lowest_empty_state_shares": {"O": 0.47, "Si": 0.02, "Hf": 0.42, "Pr": 0.07, "P": 0.01}, "threshold_shift_V": -0.703, "largest_force_left_eV_per_angstrom": 0.585, "dopants": {"P": {"effective_coordination_number": 3.92, "oxygen_bond_angstrom": 1.538, "share_of_its_oxygens_on_Si": 0.25, "share_of_its_oxygens_on_Hf": 0.25}, "Pr": {"effective_coordination_number": 5.68, "oxygen_bond_angstrom": 2.386, "share_of_its_oxygens_on_Si": 0.24, "share_of_its_oxygens_on_Hf": 0.62}}, "Si_O_Si_bridges": 44, "oxygens_on_one_Si": 8, "O_O_bonds": 0}, "structure_from_the_learned_potentials": {"cell_angstrom": [10.5, 10.5, 30.0], "elements": "O Si O Si O O Si Si O Si O Si O O O O Si O O O O Si Si O O O Si O O O O O Si O O O O Si O O O O Si O O Si Si Si O O O Si O O Si O O O O O O Si Si O O O O O Si Si Si Si O O O O O Hf O Hf O Hf O O O O Hf O O O Hf O O O Hf Hf O O O O O Hf O O O Hf O O O O O Hf Hf Hf Hf Hf Hf O O Hf O O O O Hf Hf O Hf O O Hf O Hf O O O O Hf Hf Hf O O O O O Pr Pr P O Pr P O O O Pr O Pr O O O O O Pr O O O", "tags": "1100011110000011101010000110011010101000100101000000110010011111111111001212111211112212122112111112212212221221121221222122121222221111221212111111111111111111111111", "positions_angstrom": [[3.332, 0.395, 12.851], [9.114, 3.117, 13.212], [5.775, 4.204, 5.701], [0.482, 7.724, 6.344], [7.397, 4.171, 7.711], [2.938, 3.777, 10.113], [5.926, 0.859, 10.204], [4.971, 0.314, 13.004], [7.675, 3.178, 13.876], [7.151, 4.893, 6.264], [1.87, 5.605, 8.58], [2.647, 4.184, 8.59], [4.549, 8.046, 6.602], [10.038, 4.964, 7.576], [6.874, 5.094, 10.48], [7.558, 7.652, 9.865], [6.374, 6.515, 9.995], [0.224, 9.252, 5.8], [7.016, 10.184, 10.11], [6.677, 8.81, 7.715], [5.56, 1.226, 11.761], [1.114, 0.074, 6.253], [10.056, 5.0, 5.945], [2.691, 8.866, 8.505], [0.391, 0.531, 7.621], [1.35, 5.009, 11.922], [2.534, 3.875, 11.666], [0.072, 7.45, 7.92], [1.223, 1.496, 5.471], [10.158, 5.832, 10.068], [0.765, 0.157, 12.218], [8.544, 4.627, 5.44], [3.334, 9.788, 9.707], [0.797, 4.043, 5.464], [5.365, 9.24, 12.74], [3.434, 2.932, 5.756], [6.644, 2.253, 9.722], [5.918, 7.465, 7.233], [4.088, 4.281, 7.855], [10.306, 6.548, 5.462], [3.721, 4.294, 12.643], [8.363, 1.619, 7.806], [0.286, 5.98, 8.6], [9.212, 1.69, 12.437], [2.669, 10.062, 6.306], [9.527, 8.286, 13.118], [9.507, 0.617, 8.428], [7.537, 9.067, 9.061], [5.611, 6.534, 8.526], [2.092, 7.518, 6.292], [8.942, 9.605, 8.533], [4.738, 3.371, 6.658], [9.296, 4.419, 12.183], [9.782, 0.893, 10.049], [7.131, 2.637, 8.196], [1.788, 3.089, 7.718], [10.267, 6.983, 12.422], [5.706, 2.26, 7.429], [6.842, 6.506, 6.296], [9.089, 9.462, 12.032], [4.672, 0.191, 9.386], [9.781, 0.411, 11.616], [4.469, 8.035, 12.054], [5.389, 6.946, 11.27], [5.436, 0.665, 14.479], [3.581, 8.724, 10.888], [3.631, 7.44, 13.278], [2.365, 0.446, 10.292], [2.146, 0.861, 11.847], [10.324, 5.558, 11.641], [1.808, 2.898, 6.08], [3.081, 8.616, 6.94], [1.764, 2.744, 20.351], [1.99, 9.048, 24.556], [9.101, 5.487, 20.829], [5.49, 9.046, 24.552], [7.035, 5.624, 18.886], [2.006, 9.523, 19.277], [8.959, 0.298, 20.904], [3.741, 2.649, 24.118], [3.645, 8.295, 18.765], [3.76, 1.656, 20.389], [0.619, 6.526, 15.696], [10.18, 2.989, 16.708], [3.743, 4.118, 22.727], [7.242, 4.117, 22.736], [5.478, 4.285, 19.12], [1.999, 6.605, 24.5], [1.99, 0.26, 20.935], [0.24, 4.121, 22.739], [7.239, 2.644, 24.122], [1.672, 9.177, 16.777], [7.07, 0.534, 18.81], [8.989, 6.604, 24.507], [3.762, 6.975, 20.449], [0.122, 1.526, 20.423], [3.258, 6.81, 16.136], [3.621, 0.315, 18.971], [3.769, 3.08, 18.841], [1.994, 3.797, 24.548], [7.244, 1.392, 22.536], [5.402, 9.544, 19.116], [3.748, 6.646, 22.542], [0.232, 1.395, 22.541], [6.689, 3.244, 17.787], [5.493, 5.236, 23.024], [0.238, 9.367, 22.742], [7.243, 6.645, 22.545], [0.444, 0.356, 18.848], [3.739, 9.366, 22.735], [8.988, 3.796, 24.556], [0.149, 6.794, 20.436], [2.197, 4.343, 19.241], [3.741, 7.898, 24.129], [1.581, 7.102, 17.187], [0.24, 7.9, 24.136], [8.99, 5.236, 23.032], [0.722, 5.514, 18.494], [5.491, 1.352, 24.488], [7.24, 7.897, 24.132], [3.739, 1.392, 22.536], [9.032, 2.66, 19.815], [7.242, 9.364, 22.738], [5.492, 6.602, 24.502], [0.276, 10.142, 15.72], [0.238, 2.648, 24.126], [5.45, 0.294, 20.844], [5.491, 10.48, 23.019], [0.242, 6.647, 22.55], [8.988, 9.048, 24.56], [1.988, 10.484, 23.025], [5.488, 3.794, 24.549], [7.197, 6.934, 20.404], [0.464, 8.061, 18.721], [9.006, 7.959, 20.502], [5.443, 5.495, 20.886], [1.988, 1.356, 24.493], [8.988, 10.484, 23.026], [7.349, 1.649, 20.419], [1.993, 5.237, 23.026], [2.007, 5.446, 20.883], [8.986, 1.354, 24.499], [10.399, 3.368, 14.222], [5.415, 8.073, 20.701], [0.015, 8.974, 14.185], [6.788, 1.209, 16.461], [8.925, 9.443, 18.682], [7.389, 6.798, 14.944], [8.262, 7.637, 13.895], [2.282, 5.781, 14.297], [0.648, 2.906, 15.544], [3.761, 5.598, 18.887], [1.903, 2.442, 12.03], [6.983, 8.294, 18.832], [8.745, 4.568, 17.83], [1.033, 1.426, 15.272], [6.14, 4.336, 12.466], [6.482, 5.933, 14.06], [5.67, 2.814, 20.488], [6.568, 7.858, 15.664], [1.977, 8.021, 20.707], [8.997, 10.424, 16.426], [4.478, 8.709, 15.537], [1.878, 3.766, 15.685], [5.414, 10.034, 17.089], [8.234, 5.99, 15.909]]}, "structure_after_r2SCAN": {"cell_angstrom": [10.5, 10.5, 30.0], "elements": "O Si O Si O O Si Si O Si O Si O O O O Si O O O O Si Si O O O Si O O O O O Si O O O O Si O O O O Si O O Si Si Si O O O Si O O Si O O O O O O Si Si O O O O O Si Si Si Si O O O O O Hf O Hf O Hf O O O O Hf O O O Hf O O O Hf Hf O O O O O Hf O O O Hf O O O O O Hf Hf Hf Hf Hf Hf O O Hf O O O O Hf Hf O Hf O O Hf O Hf O O O O Hf Hf Hf O O O O O Pr Pr P O Pr P O O O Pr O Pr O O O O O Pr O O O", "tags": "1100011110000011101010000110011010101000100101000000110010011111111111001212111211112212122112111112212212221221121221222122121222221111221212111111111111111111111111", "positions_angstrom": [[3.116, 0.708, 12.8], [9.213, 3.235, 13.22], [5.775, 4.204, 5.701], [0.482, 7.724, 6.344], [7.397, 4.171, 7.711], [2.898, 3.736, 10.092], [5.824, 0.856, 10.018], [4.741, 0.667, 12.894], [7.826, 3.188, 13.991], [7.151, 4.893, 6.264], [1.87, 5.605, 8.58], [2.647, 4.184, 8.59], [4.549, 8.046, 6.602], [10.038, 4.964, 7.576], [6.542, 5.182, 10.638], [7.582, 7.635, 9.831], [6.286, 6.623, 10.054], [0.224, 9.252, 5.8], [6.923, 10.194, 10.046], [6.677, 8.81, 7.715], [5.281, 1.282, 11.472], [1.114, 0.074, 6.253], [10.056, 5.0, 5.945], [2.691, 8.866, 8.505], [0.391, 0.531, 7.621], [1.302, 5.137, 11.872], [2.356, 3.874, 11.581], [0.072, 7.45, 7.92], [1.223, 1.496, 5.471], [10.117, 5.82, 10.029], [0.698, 0.099, 12.09], [8.544, 4.627, 5.44], [3.25, 9.901, 9.647], [0.797, 4.043, 5.464], [5.097, 9.568, 12.938], [3.434, 2.932, 5.756], [6.64, 2.258, 9.704], [5.918, 7.465, 7.233], [4.088, 4.281, 7.855], [10.306, 6.548, 5.462], [3.603, 4.112, 12.542], [8.363, 1.619, 7.806], [0.286, 5.98, 8.6], [9.292, 1.769, 12.488], [2.669, 10.062, 6.306], [9.257, 8.353, 13.047], [9.507, 0.617, 8.428], [7.537, 9.067, 9.061], [5.611, 6.534, 8.526], [2.092, 7.518, 6.292], [8.942, 9.605, 8.533], [4.738, 3.371, 6.658], [9.263, 4.461, 12.126], [9.709, 0.967, 10.035], [7.131, 2.637, 8.196], [1.788, 3.089, 7.718], [10.006, 7.134, 12.242], [5.706, 2.26, 7.429], [6.842, 6.506, 6.296], [8.899, 9.588, 11.98], [4.606, 0.189, 9.161], [9.692, 0.464, 11.594], [4.384, 8.307, 12.077], [5.382, 7.466, 11.147], [5.367, 1.64, 13.953], [3.407, 9.032, 10.995], [3.588, 7.524, 13.217], [2.314, 0.635, 10.146], [1.972, 0.976, 11.702], [10.233, 5.672, 11.621], [1.808, 2.898, 6.08], [3.081, 8.616, 6.94], [1.539, 3.086, 19.428], [1.767, 9.38, 23.784], [8.892, 5.762, 19.951], [5.267, 9.378, 23.78], [6.73, 5.951, 18.169], [1.849, 9.801, 18.425], [8.764, 0.642, 20.141], [3.518, 2.981, 23.346], [3.578, 8.612, 17.98], [3.526, 1.976, 19.635], [0.401, 6.415, 14.694], [9.943, 3.072, 16.532], [3.52, 4.45, 21.955], [7.019, 4.449, 21.964], [5.274, 4.583, 18.554], [1.776, 6.938, 23.729], [1.74, 0.572, 20.133], [0.016, 4.453, 21.968], [7.016, 2.976, 23.351], [1.6, 9.36, 16.18], [6.86, 0.806, 18.177], [8.766, 6.936, 23.736], [3.563, 7.279, 19.682], [-0.026, 1.814, 19.64], [2.718, 6.811, 15.988], [3.408, 0.622, 18.214], [3.646, 3.364, 18.092], [1.77, 4.129, 23.776], [7.021, 1.724, 21.765], [5.235, 9.905, 18.411], [3.525, 6.979, 21.77], [0.009, 1.727, 21.77], [6.659, 3.346, 17.589], [5.27, 5.568, 22.252], [0.014, 9.699, 21.97], [7.02, 6.977, 21.774], [0.281, 0.646, 17.961], [3.516, 9.699, 21.964], [8.765, 4.128, 23.784], [-0.053, 7.102, 19.662], [2.03, 4.657, 18.282], [3.518, 8.23, 23.357], [0.876, 7.304, 16.305], [0.017, 8.232, 23.364], [8.767, 5.569, 22.26], [0.396, 5.867, 17.781], [5.268, 1.685, 23.716], [7.017, 8.229, 23.36], [3.516, 1.724, 21.764], [8.876, 3.003, 19.243], [7.019, 9.696, 21.966], [5.268, 6.935, 23.73], [0.096, 10.521, 15.478], [0.015, 2.981, 23.354], [5.204, 0.642, 20.105], [5.268, 10.812, 22.247], [0.019, 6.98, 21.778], [8.765, 9.38, 23.788], [1.765, 10.816, 22.253], [5.264, 4.127, 23.777], [6.95, 7.28, 19.668], [0.068, 8.382, 17.941], [8.786, 8.239, 19.904], [5.248, 5.856, 20.192], [1.765, 1.689, 23.721], [8.765, 10.816, 22.254], [7.096, 2.076, 19.658], [1.77, 5.569, 22.254], [1.779, 5.738, 20.04], [8.763, 1.686, 23.727], [10.549, 3.622, 14.139], [5.195, 8.416, 19.993], [-0.362, 9.08, 14.2], [6.753, 1.578, 15.902], [8.676, 9.816, 18.222], [7.134, 6.677, 14.628], [7.865, 7.739, 13.645], [2.429, 5.628, 14.087], [0.576, 3.12, 15.548], [3.648, 5.857, 18.222], [1.551, 2.526, 11.844], [6.784, 8.591, 18.116], [8.601, 4.785, 17.625], [1.103, 1.715, 15.167], [6.067, 3.88, 12.437], [6.378, 5.698, 13.726], [5.371, 3.159, 19.968], [6.088, 7.479, 15.375], [1.769, 8.331, 19.832], [8.751, 10.766, 15.961], [4.155, 8.64, 15.459], [1.721, 4.026, 16.029], [5.289, 10.331, 16.375], [8.142, 6.022, 15.541]]}, "notes_on_the_results": {"known_limit": "Where our DFT code holds a lanthanide's 4f shell in the core, it uses pslibrary's PAW files with an added f projector. That projector was set by agreement with VASP, so a repeat in VASP isn't wholly independent. "}, "run_times": ["melt and quench of 2 cells with the learned potential PET-MAD, 64 runs (166 atoms): 2,110 to 5,185 s each on 4 vCPUs (AMD EPYC, Intel Xeon).", "r²SCAN relaxation in our DFT code, 127 runs (166 atoms): 153 to 1,042 s each on 16 vCPUs (AMD EPYC, Intel Xeon).", "HSE06 single point in our DFT code, 4 runs (166 atoms): 473 to 722 s each on 16 vCPUs (AMD EPYC)."]}